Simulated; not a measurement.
{"formula": "Ca2NF", "space_group": "Fd-3m", "property": "point defect", "of": {"defect": "Gd on Ca's site"}, "method": {"name": "HSE06 supercell at one k-point, with the atoms held where r²SCAN left them after a search in PBEsol, and corrected for its size, with the 4f electrons of Gd held in the core, as many as Gd³⁺ has", "program": "VASP 6.6.1, with our DFT code for the band gap and the permittivities, and pydefect 0.10.1 for the correction", "known_error": "This sort of defect wasn't checked systematically, but donors' levels deeper than 0.1 eV were 0.3 eV from measured ones on average, and anion vacancies' 0.5 eV; any level at which the 4f shell of Gd gains or loses an electron is missing, and so is any charge that needs one."}, "notes": ["Charges from +1 to −1 were calculated, in a supercell of 64 atoms whose images lie 9.9 Å apart. There, at one mean-value k-point, away from Γ, VASP relaxed twelve defect structures with PBEsol, and then, with r²SCAN, the best at each charge that the defect held. A relaxation stops, often at its first step in the second functional, once it is predicted to gain under 4 meV more in the first or 8 meV in the second, and that gain is counted. One that runs out of steps may have up to 50 meV left. The size correction (after Kumagai and Oba) uses a static permittivity of 17.0.", "The 4f electrons of Gd are held in the core, so any band edge, level or trapping that they would bring is left out.", "Only the nearest neighbours are listed, so longer bonds may be left out.", "The remaining notes are on the crystal's structure and ground state.", "The gap in r²SCAN is typically 20 to 30% too narrow, by our tests."], "caution": "Some of these results are doubtful; see the notes after them.", "values": {"host_band_gap_eV": 3.0, "stable_charges": [1, 0, -1], "transition_levels": [{"charges": "+1/0", "above_valence_band_eV": 1.93, "below_conduction_band_eV": 1.07}, {"charges": "0/-1", "above_valence_band_eV": 2.36, "below_conduction_band_eV": 0.64}]}, "structure": {"origin_choice": 2, "cell": {"a": 9.93}, "sites": [["Ca", "32e", 0.2396, 0.2396, 0.2396], ["N", "16c", 0, 0, 0], ["F", "16d", 0.5, 0.5, 0.5]], "relaxed_in": "r²SCAN", "starting_structure": "a calculated one from the Open Quantum Materials Database"}, "ground_state": {"method": "r²SCAN", "program": "our DFT code", "energy_above_hull_meV_per_atom": 0, "magnetic_order": "none"}, "notes_on_the_results": {"notes": ["VASP then ran HSE06 on three of the defect's structures and on the perfect cell, with the atoms held. Those are the states that were stable in r²SCAN or might become so, and the hybrid hasn't tested any other charge. The valence-band top is the perfect cell's highest level, moved by r²SCAN's step from its k-point to the true top, and the gap of 3.0 eV is HSE06's by our DFT code.", "As the Fermi level rises through the gap, the defect's charge goes from +1 to 0, then −1. (+1/0) lies 1.93 eV above the valence-band top and 1.07 eV below the conduction-band bottom. (0/−1) lies 2.36 eV above the valence-band top and 0.64 eV below the conduction-band bottom.", "Counting from the valence-band top, the study from r²SCAN's energies, in the same gap, has (+1/0) at 1.95 eV; (0/−1) at 2.46 eV.", "At a charge of +1, it has 3 N at 2.26 Å and 3 F at 2.62 Å, where Ca had 3 N at 2.38 Å and 3 F at 2.59 Å. At a charge of 0, with one unpaired electron and 41% of the atoms' spin on one Gd, it has 3 N at 2.24 Å and 2 F at 2.79 Å, where Ca had 3 N at 2.38 Å and 3 F at 2.59 Å (of which 1 F is now 4.12 Å away), and one F atom has moved 2.1 Å away from the defect's site. At a charge of −1, it has 3 N at 2.24 to 2.28 Å, where Ca had 3 N at 2.38 Å and 3 F at 2.59 Å (of which 3 F are now 2.93 to 4.22 Å away), and one F atom has moved 2.2 Å away from the defect's site.", "HSE06 often makes so wide a gap too narrow, by a few tenths of an eV or, in the widest, by over 2 eV, so levels may lie further from one edge or both than is given, and one just inside the true gap may be missed.", "Another form of this crystal is 4 meV per atom lower, so this one may be unstable to a distortion that this supercell can't hold."]}, "run_times": {"this_property": ["Our DFT code, r²SCAN single point (16 atoms, 4×4×4 k-mesh): 9 s on 4 vCPUs (AMD EPYC).", "Our DFT code, HSE06 single point (16 atoms, 4×4×4 k-mesh): 20 s on 16 vCPUs (AMD EPYC).", "Our DFT code, r²SCAN single point with band energies (16 atoms, 4×4×4 k-mesh, bands at 4 k-points): 9 s on 4 vCPUs (AMD EPYC).", "Our DFT code, r²SCAN DFPT Γ-point phonons, permittivity and Born charges with their ground state (16 atoms, 4×4×4 k-mesh, further k-points of its own for the field's response): 19 s on 16 vCPUs (AMD EPYC).", "pydefect, finite-size charge corrections, 13 runs: 2 to 3 s each on 4 vCPUs, summing to 27 s.", "Its runs, timed or not, include those on the perfect crystal, and the semilocal search for the defect's structures."]}}